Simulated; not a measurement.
{"formula": "Cu2CdGeSe4", "space_group": "Pmn2_1", "property": "point defect", "of": {"defect": "Cu on Cd's site"}, "method": {"name": "HSE06 supercell at one k-point, with the atoms held where r²SCAN left them after a search in PBEsol, and corrected for its size", "program": "VASP 6.6.1, with our DFT code for the band gap and the permittivities, our DFT code for the step to the valence-band top, and pydefect 0.10.1 for the correction", "known_error": "This sort of defect wasn't checked systematically, but donors' levels deeper than 0.1 eV were 0.3 eV from measured ones on average, and anion vacancies' 0.5 eV. Any check of this hybrid's levels against measurement, here or in the notes, used r²SCAN's step from the supercell's highest filled level to the valence-band top. None was repeated with the hybrid's own step, which is used here. That step is calculated in our DFT code, and is taken to be the same in VASP."}, "notes": ["Charges from +1 to −3 were calculated, in a supercell of 48 atoms whose images lie 9.6 Å apart. There, at one mean-value k-point, away from Γ, VASP relaxed 15 defect structures with PBEsol, and then, with r²SCAN, the best at each charge that the defect held. A relaxation stops, often at its first step in the second functional, once it is predicted to gain under 4 meV more in the first or 8 meV in the second, and that gain is counted. One that runs out of steps may have up to 50 meV left. The size correction (after Kumagai and Oba) uses a static permittivity of 12.0 to 12.6 by axis, from our DFT code's perturbation theory with r²SCAN. That functional gives this crystal a direct gap of only 0.21 eV, so the permittivity is a rough one, from a coarse k-mesh that avoids the points of high symmetry.", "Where Cu has a partly filled d or f shell, its levels are less sure, since its structures and spins come from semilocal functionals, and a hybrid too can misplace such a shell.", "Only the nearest neighbours are listed, so longer bonds may be left out.", "The remaining notes are on the crystal's structure and ground state.", "r²SCAN puts Cu's and Ag's filled d levels too high, so such a compound's gap is typically 0.6 to 1.1 eV too narrow, and can close."], "caution": "Some of these results are doubtful; see the notes after them.", "structure": {"cell": {"a": 8.102, "b": 6.891, "c": 6.62}, "sites": [["Cu", "4b", 0.2486, 0.1723, 0], ["Cd", "2a", 0, 0.3446, 0.4961], ["Ge", "2a", 0, 0.6745, 0.995], ["Se", "2a", 0, 0.3389, 0.8984], ["Se", "2a", 0, 0.7048, 0.3575], ["Se", "4b", 0.2336, 0.8463, 0.8627]], "relaxed_in": "r²SCAN", "starting_structure": "a calculated one from the Open Quantum Materials Database"}, "values": {"host_band_gap_eV": 0.94, "stable_charges": [0, -1], "transition_levels": [{"charges": "0/-1", "above_valence_band_eV": null, "below_conduction_band_eV": null}]}, "ground_state": {"method": "r²SCAN", "program": "our DFT code", "energy_above_hull_meV_per_atom": 6, "magnetic_order": "none"}, "notes_on_the_results": {"notes": ["VASP then ran HSE06 on two of the defect's structures and on the perfect cell, with the atoms held. Those are the states that were stable in r²SCAN or might become so, with any other spin that lay lowest in PBEsol but that neither of the two could hold, and the hybrid hasn't tested any other charge. The valence-band top is the perfect cell's highest level, moved by HSE06's own step from its k-point to the true top, and the gap of 0.9 eV is HSE06's by our DFT code. The step from the perfect cell's highest filled level to the valence-band top is 0.26 eV, by two HSE06 runs in our DFT code on r²SCAN's structures: the perfect supercell at its one k-point, and the crystal's own cell on a k-mesh. Having only one k-point shifts that level, usually downwards through the exact exchange, and counting the step from it cancels that error.", "A carrier that is widely spread in r²SCAN isn't shown to be localised in the hybrid. In so small a cell its exchange with itself and the size correction then make its level too deep, so that isn't settled. In our tests such acceptors came out 0.15 to 0.35 eV deeper than measured.", "As the Fermi level rises through the gap, the defect's charge goes from 0 to −1. (0/−1) isn't settled, and came out 0.14 eV above the valence-band top and 0.80 eV below the conduction-band bottom. No positive state was found to be stable in the gap.", "Counting from the valence-band top, the study from r²SCAN's energies, in the same gap, has (0/−1) shallow, about 0.05 eV from the valence-band top by a hydrogen-like model.", "At a charge of −1, it has 4 Se at 2.43 to 2.48 Å, where Cd had 4 Se at 2.65 to 2.68 Å. At a charge of 0, with one unpaired electron and 38% of the atoms' spin on three Cu and one Se, it has 4 Se at 2.42 to 2.47 Å, where Cd had 4 Se at 2.65 to 2.68 Å.", "Another form of this crystal is 3 meV per atom lower, so this one may be unstable to a distortion that this supercell can't hold."]}, "run_times": {"this_property": ["Our DFT code, r²SCAN single point (16 atoms, 36 k-points): 26 s on 4 vCPUs (AMD EPYC).", "Our DFT code, HSE06 single point, 2 runs (16 atoms, 54 k-points): 4.3 to 4.7 min each on 16 vCPUs (AMD EPYC).", "Our DFT code, HSE06 single point with band energies (16 atoms, 54 k-points, bands at 4 k-points): 7.3 min on 16 vCPUs (AMD EPYC).", "Our DFT code, r²SCAN single point with band energies (16 atoms, 54 k-points, bands at 4 k-points): 33 s on 4 vCPUs (AMD EPYC).", "Our DFT code, r²SCAN DFPT permittivity and Born charges with their ground state (16 atoms, 36 k-points): 11 min on 16 vCPUs (AMD EPYC).", "Our DFT code, r²SCAN DFPT Γ-point phonons with their ground state (16 atoms, 36 k-points): 98 min on 16 vCPUs (AMD EPYC).", "pydefect, finite-size charge corrections, 15 runs: 2 to 3 s each on 4 vCPUs (AMD EPYC), summing to 37 s.", "Our DFT code, HSE06 single point of the perfect supercell for the step to the valence-band top (48 atoms, 1 k-point): 33 s on 16 vCPUs (Intel Xeon).", "Our DFT code, HSE06 single point with band edges for the step to the valence-band top (16 atoms, 48 k-points): 67 s on 16 vCPUs (Intel Xeon).", "Its runs, timed or not, include those on the perfect crystal, and the semilocal search for the defect's structures."]}}